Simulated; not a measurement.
{"formula": "Rb2BaSn2Te4", "space_group": "C2/m", "property": "relaxed structure and formation energy", "method": {"name": "r²SCAN+rVV10", "program": "dft"}, "notes": ["A learned potential took the relaxation's first steps, and DFT finished it. No distortion of lower symmetry was looked for, except any that an order of spins or orbitals brings, so the crystal may be unstable against one.", "The values with spin–orbit coupling rest on a further run, with no atom moved. All the others leave it out.", "The hull is built from a list of measured and predicted phases of these elements, in the same method. Most of those were relaxed by a learned potential and then loosely by DFT, which in a few left the potential's cell as it was.", "A label such as Te1 counts that element's sites, in the structure's order.", "The formation energy is relative to bcc Rb, bcc Ba, grey Sn and trigonal Te.", "Our list of phases has no other structure of this formula, so none was compared.", "Without spin–orbit coupling, a narrow gap in r²SCAN+rVV10 of a compound of Sb, Te, Hg or Tl can be too wide as well as too narrow."], "values": {"formation_energy_eV_per_atom": -1.043, "energy_above_hull_meV_per_atom": 14, "cohesive_energy_eV_per_atom": 3.36, "band_gap_eV": 0.85, "gap_is_direct": false, "least_direct_gap_eV": 0.86, "density_g_per_cm3": 4.97, "volume_Å3_per_atom": 39.18, "magnetic_order": "none", "formation_energy_with_spin_orbit_eV_per_atom": -1.037, "band_gap_with_spin_orbit_eV": 0.79, "least_direct_gap_with_spin_orbit_eV": 0.79, "dimensions_of_bonding": 3, "is_polar": false, "nearest_neighbours_Å": {"Sn–Te": 2.85, "Ba–Te": 3.42, "Rb–Sn": 3.69}, "neighbours": {"Rb": "1 Sn at 3.69 Å, 7 Te at 3.71 to 3.84 Å, 3 Rb (1 at 4.05 and 2 at 4.50 Å) and 1 Ba at 4.46 Å", "Ba": "6 Te (2 at 3.42 and 4 at 3.48 Å) [BaTe₆ octahedron, angles 80 to 100°]", "Sn": "3 Te (1 at 2.85 and 2 at 3.01 Å), 2 Sn at 3.28 Å and 1 Rb at 3.69 Å", "Te1": "2 Sn at 3.01 Å (97° apart), 1 Ba at 3.42 Å and 3 Rb (1 at 3.71 and 2 at 3.81 Å)", "Te2": "1 Sn at 2.85 Å, 2 Ba at 3.48 Å and 4 Rb (2 at 3.78 and 2 at 3.84 Å)"}, "lowest_mixture_of_other_formulas": [{"formula": "Rb3SnTe3", "space_group": "C2/c", "share_of_atoms": 0.518, "formation_energy_eV_per_atom": -1.012, "structure_is_by_analogy": true}, {"formula": "BaTe", "space_group": "Fm-3m", "share_of_atoms": 0.222, "formation_energy_eV_per_atom": -2.114, "structure_is_from": "the Materials Project"}, {"formula": "SnTe", "space_group": "Fm-3m", "share_of_atoms": 0.222, "formation_energy_eV_per_atom": -0.283, "structure_is_from": "the Materials Project"}, {"formula": "Sn", "share_of_atoms": 0.037}], "energy_above_that_mixture_meV_per_atom": 14}, "structure": {"cell": {"a": 19.092, "b": 4.497, "c": 9.388, "beta": 118.95}, "sites": [["Rb", "4i", 0.1145, 0, 0.542], ["Ba", "2a", 0, 0, 0], ["Sn", "4i", 0.295, 0, 0.9456], ["Te", "4i", 0.2016, 0, 0.2645], ["Te", "4i", 0.4512, 0, 0.2214]], "relaxed_in": "r²SCAN+rVV10", "before_relaxation": {"source": "a calculated one from the Alexandria database", "space_group": "C2/m", "cell": {"a": 19.528, "b": 4.577, "c": 9.518, "beta": 118.07}, "sites": [["Rb", "4i", 0.118, 0, 0.5477], ["Ba", "2a", 0, 0, 0], ["Sn", "4i", 0.2992, 0, 0.9523], ["Te", "4i", 0.198, 0, 0.2563], ["Te", "4i", 0.4529, 0, 0.2218]]}}, "notes_on_the_results": {"notes": ["Through its 6 Te, Ba shares edges with 2 Ba and 4 Sn. Through its 3 Te, Sn shares edges with 2 Ba, and corners with 2 Sn (Sn–Te–Sn 97°). That count leaves out Rb.", "No moments survive from a start with parallel spins.", "The band gap is indirect, from a point near k = (0.04, 0.07, −0.04) to Γ. At their nearest, the two edges' k-points lie 0.10 Å⁻¹ apart. The least direct gap lies at Γ. Here k is in the reciprocal axes of the conventional cell."], "on_the_method": {"known_error": "On compounds with a large volume per atom in our tests, it missed measured formation enthalpies by 0.06 eV per atom and volumes by 1.7% on average. Its competing phases and elements may have used any of our builds. Put on one zero, their energies agreed within 0.13 meV per atom in nine of ten, but about one magnetic run in fifty ended in another state."}}, "run_times": {"relaxation_and_ground_state": ["The learned potential PET-MAD, first guess at the structure, which DFT may not use (9 atoms): 10 s on 4 vCPUs (AMD EPYC).", "r²SCAN+rVV10 single point, 2 runs (9 atoms): 13 s (40 k-points) and 24 s (36 k-points, spin-polarised) on 4 vCPUs (Intel Xeon).", "r²SCAN+rVV10 relaxation, 2 runs (9 atoms): 5 s (120 k-points, 2 steps) and 23 s (60 k-points, 8 steps) on 16 vCPUs.", "r²SCAN+rVV10 single point with band energies (9 atoms, 64 k-points, bands at 112 k-points): 24 s on 16 vCPUs (Intel Xeon).", "r²SCAN+rVV10 single point with band energies, 3 runs (9 atoms, 64 k-points): from 17 s (bands at 6 k-points) to 21 s (bands at 15 k-points) on 4 vCPUs (Intel Xeon), summing to 56 s.", "r²SCAN+rVV10+SOC single point with band energies (9 atoms, 40 k-points, bands at 13 k-points): 22 s on 16 vCPUs (Intel Xeon).", "Together these used 27 vCPU-minutes."]}}